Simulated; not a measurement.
{"formula": "Gd2W2O9", "space_group": "P-1", "property": "infrared spectrum", "method": {"name": "r²SCAN, from the harmonic vibrations at Γ and the Born charges, with those charges from Berry phases, and with the electronic permittivity in HSE06", "program": "dft", "known_error": "In our tests of r²SCAN on 200 measured infrared and Raman lines of 41 crystals, half of the frequencies were within 1.6% and nine in ten within 7%, soft ones worst, but no intensity was compared with a measurement; none of those tests was on a magnet."}, "notes": ["In our tests HSE06's electronic permittivity was 5% below the measured one in MnO, and 7 to 25% below PBEsol+U's in four oxides.", "By symmetry, the optical modes are 39Ag, seen in Raman spectra alone; and 36Au, seen in infrared spectra alone.", "Only a few kinds of bond are examined in naming a mode's motion, so it may also stretch others.", "The lines are at their harmonic, transverse frequencies. Stability away from Γ wasn't calculated. Intensities are areas, averaged over directions and for a mole of the formula as it's written. A relative one has the largest as 100, and is null where symmetry forbids the line. Only the main shares of the kinetic energy are given.", "The values leave out spin–orbit coupling.", "The remaining notes are on the crystal's structure and ground state.", "In a wide-gap oxide of Ti, V, Nb, Ta, Mo or W, the gap in r²SCAN is typically 0 to 15% below the measured edge of absorption, by our tests.", "r²SCAN can choose the wrong magnetic order, or give one to a crystal that really has none."], "caution": "Some of these results are doubtful; see the notes after them.", "structure": {"cell": {"a": 6.753, "b": 7.064, "c": 7.338, "alpha": 71, "beta": 84.47, "gamma": 82.85}, "sites": [["Gd", "2i", 0.1161, 0.283, 0.3842], ["Gd", "2i", 0.3503, 0.7382, 0.8437], ["W", "2i", 0.2262, 0.2657, 0.945], ["W", "2i", 0.3421, 0.7939, 0.3635], ["O", "2i", 0.0017, 0.7591, 0.9049], ["O", "2i", 0.1399, 0.6444, 0.3722], ["O", "2i", 0.1706, 0.4888, 0.7476], ["O", "2i", 0.184, 0.9085, 0.5404], ["O", "2i", 0.2339, 0.0611, 0.8499], ["O", "2i", 0.3157, 0.4285, 0.0892], ["O", "2i", 0.3519, 0.0662, 0.2165], ["O", "2i", 0.4633, 0.3007, 0.4689], ["O", "2i", 0.4694, 0.738, 0.1432]], "relaxed_in": "r²SCAN", "starting_structure": "a calculated one from the Materials Project"}, "values": {"infrared_active_lines": 36, "strongest_line_cm-1": 764, "its_intensity_km_per_mol": 1144, "total_intensity_km_per_mol": 13573, "highest_polar_longitudinal_frequency_cm-1": 938, "lines": [{"frequency_cm-1": 70, "symmetry": "Ag", "relative_intensity": null, "raman_active": true, "kinetic_energy": "Gd 68%, W 24%"}, {"frequency_cm-1": 77, "symmetry": "Ag", "relative_intensity": null, "raman_active": true, "kinetic_energy": "Gd 48%, W 41%"}, {"frequency_cm-1": 82, "symmetry": "Au", "relative_intensity": 5, "raman_active": false, "kinetic_energy": "Gd 83%"}, {"frequency_cm-1": 85, "symmetry": "Ag", "relative_intensity": null, "raman_active": true, "kinetic_energy": "Gd 61%, W 27%"}, {"frequency_cm-1": 97, "symmetry": "Ag", "relative_intensity": null, "raman_active": true, "kinetic_energy": "Gd 70%, W 20%"}, {"frequency_cm-1": 99, "symmetry": "Ag", "relative_intensity": null, "raman_active": true, "kinetic_energy": "Gd 49%, W 38%"}, {"frequency_cm-1": 102, "symmetry": "Au", "relative_intensity": 5, "raman_active": false, "kinetic_energy": "Gd 79%, W 16%"}, {"frequency_cm-1": 109, "symmetry": "Ag", "relative_intensity": null, "raman_active": true, "kinetic_energy": "Gd 60%, W 34%"}, {"frequency_cm-1": 110, "symmetry": "Au", "relative_intensity": 4, "raman_active": false, "kinetic_energy": "Gd 40%, W 40%, O 20%"}, {"frequency_cm-1": 118, "symmetry": "Ag", "relative_intensity": null, "raman_active": true, "kinetic_energy": "W 55%, Gd 29%, O 15%"}, {"frequency_cm-1": 125, "symmetry": "Ag", "relative_intensity": null, "raman_active": true, "kinetic_energy": "Gd 42%, W 35%, O 23%"}, {"frequency_cm-1": 130, "symmetry": "Au", "relative_intensity": 32, "raman_active": false, "kinetic_energy": "Gd 48%, W 35%, O 18%"}, {"frequency_cm-1": 135, "symmetry": "Au", "relative_intensity": 35, "raman_active": false, "kinetic_energy": "Gd 63%, W 25%"}, {"frequency_cm-1": 135, "symmetry": "Ag", "relative_intensity": null, "raman_active": true, "kinetic_energy": "O 53%, Gd 28%, W 20%"}, {"frequency_cm-1": 144, "symmetry": "Au", "relative_intensity": 30, "raman_active": false, "kinetic_energy": "W 37%, Gd 35%, O 28%"}, {"frequency_cm-1": 155, "symmetry": "Ag", "relative_intensity": null, "raman_active": true, "kinetic_energy": "O 44%, W 37%, Gd 19%"}, {"frequency_cm-1": 158, "symmetry": "Au", "relative_intensity": 11, "raman_active": false, "kinetic_energy": "W 36%, Gd 33%, O 31%"}, {"frequency_cm-1": 158, "symmetry": "Ag", "relative_intensity": null, "raman_active": true, "kinetic_energy": "W 50%, Gd 31%, O 19%"}, {"frequency_cm-1": 159, "symmetry": "Au", "relative_intensity": 7, "raman_active": false, "kinetic_energy": "W 50%, Gd 32%, O 17%"}, {"frequency_cm-1": 168, "symmetry": "Au", "relative_intensity": 25, "raman_active": false, "kinetic_energy": "Gd 48%, O 28%, W 24%"}, {"frequency_cm-1": 179, "symmetry": "Ag", "relative_intensity": null, "raman_active": true, "kinetic_energy": "Gd 43%, W 33%, O 24%"}, {"frequency_cm-1": 188, "symmetry": "Ag", "relative_intensity": null, "raman_active": true, "kinetic_energy": "O 79%"}, {"frequency_cm-1": 196, "symmetry": "Ag", "relative_intensity": null, "raman_active": true, "kinetic_energy": "O 46%, W 35%, Gd 19%"}, {"frequency_cm-1": 198, "symmetry": "Au", "relative_intensity": 21, "raman_active": false, "kinetic_energy": "O 82%"}, {"frequency_cm-1": 201, "symmetry": "Au", "relative_intensity": 6, "raman_active": false, "kinetic_energy": "O 81%"}, {"frequency_cm-1": 215, "symmetry": "Ag", "relative_intensity": null, "raman_active": true, "kinetic_energy": "O 75%"}, {"frequency_cm-1": 219, "symmetry": "Au", "relative_intensity": 9, "raman_active": false, "kinetic_energy": "O 93%"}, {"frequency_cm-1": 222, "symmetry": "Ag", "relative_intensity": null, "raman_active": true, "kinetic_energy": "O 92%"}, {"frequency_cm-1": 233, "symmetry": "Ag", "relative_intensity": null, "raman_active": true, "kinetic_energy": "O 93%"}, {"frequency_cm-1": 242, "symmetry": "Au", "relative_intensity": 14, "raman_active": false, "kinetic_energy": "O 91%"}, {"frequency_cm-1": 255, "symmetry": "Au", "relative_intensity": 30, "raman_active": false, "kinetic_energy": "O 90%"}, {"frequency_cm-1": 267, "symmetry": "Au", "relative_intensity": 4, "raman_active": false, "kinetic_energy": "O 82%, W 17%"}, {"frequency_cm-1": 283, "symmetry": "Ag", "relative_intensity": null, "raman_active": true, "kinetic_energy": "O 92%"}, {"frequency_cm-1": 284, "symmetry": "Au", "relative_intensity": 65, "raman_active": false, "kinetic_energy": "O 85%"}, {"frequency_cm-1": 286, "symmetry": "Au", "relative_intensity": 35, "raman_active": false, "kinetic_energy": "O 89%"}, {"frequency_cm-1": 295, "symmetry": "Ag", "relative_intensity": null, "raman_active": true, "kinetic_energy": "O 94%"}, {"frequency_cm-1": 310, "symmetry": "Au", "relative_intensity": 29, "raman_active": false, "kinetic_energy": "O 93%"}, {"frequency_cm-1": 319, "symmetry": "Ag", "relative_intensity": null, "raman_active": true, "kinetic_energy": "O 95%"}, {"frequency_cm-1": 339, "symmetry": "Ag", "relative_intensity": null, "raman_active": true, "kinetic_energy": "O 92%"}, {"frequency_cm-1": 341, "symmetry": "Au", "relative_intensity": 70, "raman_active": false, "kinetic_energy": "O 88%"}, {"frequency_cm-1": 356, "symmetry": "Ag", "relative_intensity": null, "raman_active": true, "kinetic_energy": "O 90%"}, {"frequency_cm-1": 361, "symmetry": "Au", "relative_intensity": 25, "raman_active": false, "kinetic_energy": "O 85%"}, {"frequency_cm-1": 364, "symmetry": "Ag", "relative_intensity": null, "raman_active": true, "kinetic_energy": "O 93%"}, {"frequency_cm-1": 374, "symmetry": "Au", "relative_intensity": 13, "raman_active": false, "kinetic_energy": "O 95%"}, {"frequency_cm-1": 376, "symmetry": "Ag", "relative_intensity": null, "raman_active": true, "kinetic_energy": "O 90%"}, {"frequency_cm-1": 387, "symmetry": "Au", "relative_intensity": 28, "raman_active": false, "kinetic_energy": "O 93%"}, {"frequency_cm-1": 391, "symmetry": "Ag", "relative_intensity": null, "raman_active": true, "kinetic_energy": "O 94%"}, {"frequency_cm-1": 405, "symmetry": "Au", "relative_intensity": 22, "raman_active": false, "kinetic_energy": "O 97%"}, {"frequency_cm-1": 414, "symmetry": "Au", "relative_intensity": 21, "raman_active": false, "kinetic_energy": "O 94%"}, {"frequency_cm-1": 421, "symmetry": "Ag", "relative_intensity": null, "raman_active": true, "kinetic_energy": "O 96%"}, {"frequency_cm-1": 425, "symmetry": "Au", "relative_intensity": 41, "raman_active": false, "kinetic_energy": "O 96%"}, {"frequency_cm-1": 437, "symmetry": "Ag", "relative_intensity": null, "raman_active": true, "kinetic_energy": "O 96%"}, {"frequency_cm-1": 447, "symmetry": "Ag", "relative_intensity": null, "raman_active": true, "kinetic_energy": "O 96%"}, {"frequency_cm-1": 481, "symmetry": "Ag", "relative_intensity": null, "raman_active": true, "kinetic_energy": "O 99%"}, {"frequency_cm-1": 489, "symmetry": "Au", "relative_intensity": 15, "raman_active": false, "kinetic_energy": "O 98%"}, {"frequency_cm-1": 493, "symmetry": "Au", "relative_intensity": 12, "raman_active": false, "kinetic_energy": "O 98%"}, {"frequency_cm-1": 500, "symmetry": "Ag", "relative_intensity": null, "raman_active": true, "kinetic_energy": "O 100%"}, {"frequency_cm-1": 566, "symmetry": "Au", "relative_intensity": 97, "raman_active": false, "kinetic_energy": "O 96%", "motion": "stretches W–O"}, {"frequency_cm-1": 586, "symmetry": "Au", "relative_intensity": 67, "raman_active": false, "kinetic_energy": "O 96%", "motion": "stretches W–O"}, {"frequency_cm-1": 586, "symmetry": "Ag", "relative_intensity": null, "raman_active": true, "kinetic_energy": "O 94%", "motion": "stretches W–O"}, {"frequency_cm-1": 626, "symmetry": "Ag", "relative_intensity": null, "raman_active": true, "kinetic_energy": "O 95%", "motion": "stretches W–O"}, {"frequency_cm-1": 653, "symmetry": "Ag", "relative_intensity": null, "raman_active": true, "kinetic_energy": "O 99%", "motion": "stretches W–O"}, {"frequency_cm-1": 673, "symmetry": "Au", "relative_intensity": 61, "raman_active": false, "kinetic_energy": "O 97%", "motion": "stretches W–O"}, {"frequency_cm-1": 723, "symmetry": "Au", "relative_intensity": 75, "raman_active": false, "kinetic_energy": "O 94%", "motion": "stretches W–O"}, {"frequency_cm-1": 728, "symmetry": "Ag", "relative_intensity": null, "raman_active": true, "kinetic_energy": "O 93%", "motion": "stretches W–O"}, {"frequency_cm-1": 764, "symmetry": "Au", "relative_intensity": 100, "raman_active": false, "kinetic_energy": "O 90%", "motion": "stretches W–O"}, {"frequency_cm-1": 765, "symmetry": "Ag", "relative_intensity": null, "raman_active": true, "kinetic_energy": "O 89%", "motion": "stretches W–O"}, {"frequency_cm-1": 782, "symmetry": "Ag", "relative_intensity": null, "raman_active": true, "kinetic_energy": "O 92%", "motion": "stretches W–O"}, {"frequency_cm-1": 814, "symmetry": "Au", "relative_intensity": 87, "raman_active": false, "kinetic_energy": "O 92%", "motion": "stretches W–O"}, {"frequency_cm-1": 824, "symmetry": "Ag", "relative_intensity": null, "raman_active": true, "kinetic_energy": "O 92%", "motion": "stretches W–O"}, {"frequency_cm-1": 854, "symmetry": "Au", "relative_intensity": 59, "raman_active": false, "kinetic_energy": "O 93%", "motion": "stretches W–O"}, {"frequency_cm-1": 880, "symmetry": "Au", "relative_intensity": 8, "raman_active": false, "kinetic_energy": "O 99%", "motion": "stretches W–O"}, {"frequency_cm-1": 882, "symmetry": "Ag", "relative_intensity": null, "raman_active": true, "kinetic_energy": "O 99%", "motion": "stretches W–O"}, {"frequency_cm-1": 919, "symmetry": "Au", "relative_intensity": 19, "raman_active": false, "kinetic_energy": "O 99%", "motion": "stretches W–O"}, {"frequency_cm-1": 929, "symmetry": "Ag", "relative_intensity": null, "raman_active": true, "kinetic_energy": "O 99%", "motion": "stretches W–O"}]}, "ground_state": {"method": "r²SCAN", "program": "dft", "energy_above_hull_meV_per_atom": 22, "magnetic_order": "antiferromagnetic", "kind_of_order_is_decided_in_this_method": false}, "notes_on_the_results": {"notes": ["The second strongest line, at 566 cm⁻¹, is 97% as strong as the strongest, so a small error could make them change places.", "The Born charges, as means over directions and each element's atoms, are 4.43 for Gd, 6.02 for W and −2.32 for O. A line's dipole needn't follow from the mean Born charges, since their principal values run from 4.23 to 8.07 for W and from −5.23 to −0.86 for O.", "The remaining notes are on the crystal's structure and ground state.", "Another structure of this formula, one from the Materials Project in space group P2_1/c, lies 22 meV per atom below the crystal.", "The magnetic order is undecided, since the lowest states are too close to rank with confidence."]}, "run_times": {"this_property": ["r²SCAN finite-difference Γ-point phonons with their ground state (26 atoms, 36 k-points, spin-polarised): 79 min on 16 vCPUs (Intel Xeon).", "r²SCAN single point with Berry-phase polarisation, 79 runs (26 atoms, 48 k-points, spin-polarised): 18 s to 2.0 min each on 16 vCPUs, summing to 60 min.", "HSE06 single point (26 atoms, 8 k-points, spin-polarised): 63 s on 16 vCPUs (Intel Xeon).", "HSE06 DFPT permittivity and Born charges with their ground state (26 atoms, 8 k-points, further k-points of its own for the field's response, spin-polarised): 29 min on 16 vCPUs (Intel Xeon).", "Together these used 45 vCPU-hours."]}}